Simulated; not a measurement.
{"formula": "Bi12SiO20", "space_group": "I23", "property": "point defect", "of": {"defect": "F on O's site", "site": ["O", "8c", 0.1972, 0.1972, 0.1972]}, "method": {"name": "HSE06 supercell at one k-point, with the atoms held where r²SCAN left them after a search in PBEsol, and corrected for its size", "program": "VASP 6.6.1, with our DFT code for the band gap and the permittivities, and pydefect 0.10.1 for the correction", "known_error": "Twenty donors' levels were 0.13 eV from measured ones on average, but the eight deeper than 0.1 eV were 0.3 off and the worst 1.2."}, "notes": ["Charges from +1 to −3 were calculated, in a supercell of 66 atoms whose images lie 10.1 Å apart. There, at one mean-value k-point, away from Γ, VASP relaxed 18 defect structures with PBEsol, and then, with r²SCAN, the best at each charge that the defect held. A relaxation stops, often at its first step in the second functional, once it is predicted to gain under 4 meV more in the first or 8 meV in the second, and that gain is counted. One that runs out of steps may have up to 50 meV left. The size correction (after Kumagai and Oba) uses a static permittivity of 42. Of three sites it is on the one that is lowest at a charge of +1, by 0.08 and 0.22 eV in PBEsol. Its other charges were started only there, and on another site its levels may differ.", "The study in r²SCAN has these doubts. A charge more negative than −1 would be unusual for this defect, and isn't counted. Its last electrons may be trapped on the host's atoms beside it. Whether a charge more negative than +1 is stable isn't known, since that turns on an energy that this method can't give. The hybrid ran only on its structures, so a level beside a charge of −3 isn't settled here either.", "Only the nearest neighbours are listed, so longer bonds may be left out.", "In such a compound of Bi, HSE06's gap may be too wide as well as too narrow, and the levels' depths err with it.", "The remaining notes are on the crystal's structure and ground state.", "With spin–orbit coupling a gap in r²SCAN is usually too narrow, so it needn't be nearer the real one than the gap without."], "caution": "The crystal's structure or ground state is in some doubt; see the notes after the results.", "structure": {"cell": {"a": 10.147}, "sites": [["Bi", "24f", 0.0162, 0.1759, 0.3178], ["Si", "2a", 0, 0, 0], ["O", "8c", 0.1972, 0.1972, 0.1972], ["O", "8c", 0.4061, 0.4061, 0.4061], ["O", "24f", 0.0136, 0.3667, 0.7503]], "relaxed_in": "r²SCAN", "starting_structure": "a measured one from the Crystallography Open Database"}, "values": {"host_band_gap_eV": 3.61, "stable_charges": [1], "further_charges_may_be_stable": true, "transition_levels": []}, "ground_state": {"method": "r²SCAN", "program": "our DFT code", "energy_above_hull_meV_per_atom": 0, "magnetic_order": "none"}, "notes_on_the_results": {"notes": ["VASP then ran HSE06 on five of the defect's structures and on the perfect cell, with the atoms held. Those are the states that were stable in r²SCAN or might become so, and the hybrid hasn't tested any other charge. The valence-band top is the perfect cell's highest level, moved by r²SCAN's step from its k-point to the true top, and the gap of 3.6 eV is HSE06's by our DFT code. These values leave out spin–orbit coupling, which narrows the ground state's gap by 0.35 eV.", "As the Fermi level rises through the gap, the defect's charge seems to go from +1 to −3. (+1/−3) isn't settled, and came out 3.21 eV above the valence-band top and 0.40 eV below the conduction-band bottom. It takes more than one electron at once (negative U), and there the charge 0 lies 0.39 eV higher by a hydrogen-like estimate, −1 lies 0.12 eV higher and −2 lies 0.14 eV higher.", "Counting from the valence-band top, the study from r²SCAN's energies, in the same gap, has (+1/−3) at 3.22 eV. Not all of that study's levels are settled.", "At a charge of +1, it has 3 Bi at 2.44 Å and 3 O at 2.80 Å, where O had 3 Bi at 2.22 Å and 3 O at 2.80 Å. At a charge of −3, it has 5 Bi at 2.44 to 2.98 Å and 5 O at 2.54 to 2.93 Å, where O had 3 Bi at 2.22 Å and 1 O at 2.80 Å (of which 1 Bi is now 3.16 Å away), and lies 1.4 Å off the site, and one Bi atom has moved 1.0 Å towards the defect's site.", "The remaining notes are on the crystal's structure and ground state.", "The ground state's band edges weren't searched for again with spin–orbit coupling, so its gap with that may be too wide.", "Without spin–orbit coupling, a wide gap in r²SCAN of an oxide of Bi is typically within about 10% of the measured edge of absorption."]}, "run_times": {"this_property": ["Our DFT code, r²SCAN single point (33 atoms, 5×5×5 k-mesh): 23 s on 16 vCPUs (AMD EPYC).", "Our DFT code, HSE06 single point with band energies (33 atoms, 3×3×3 k-mesh, bands at 2 k-points): 2.2 min on 16 vCPUs (AMD EPYC).", "Our DFT code, r²SCAN single point with band energies (33 atoms, 32 k-points, bands at 4 k-points): 27 s on 4 vCPUs (AMD EPYC).", "Our DFT code, r²SCAN DFPT Γ-point phonons, permittivity and Born charges with their ground state (33 atoms, 3×3×3 k-mesh, further k-points of its own for the field's response): 2.7 min on 16 vCPUs (AMD EPYC).", "pydefect, finite-size charge corrections, 26 runs: 2 to 4 s each on 4 vCPUs, summing to 66 s.", "Its runs, timed or not, include those on the perfect crystal, and the semilocal search for the defect's structures."]}}